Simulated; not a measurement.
{"formula": "As2SeS2", "space_group": "P2_1/c", "property": "point defect", "of": {"defect": "interstitial S"}, "method": {"name": "r²SCAN+rVV10 supercell at one k-point, searched from several starting structures in PBEsol, corrected for its size, and set against HSE06's band edges", "program": "VASP 6.6.1, with our DFT code for the band edges and the permittivity, and pydefect 0.10.1 for the correction"}, "notes": ["Charges from +2 to −2 were calculated, in a supercell of 60 atoms whose images lie 9.5 Å apart. There, at one mean-value k-point, away from Γ, VASP relaxed 16 defect structures with PBEsol, and then, with r²SCAN+rVV10, the best at each charge that the defect held. A relaxation stops, often at its first step in the second functional, once it is predicted to gain under 4 meV more in the first or 8 meV in the second, and that gain is counted. One that runs out of steps may have up to 50 meV left. The size correction (after Kumagai and Oba) uses a static permittivity of 7.8 to 15.4 by axis.", "The remaining notes are on the crystal's structure and ground state.", "The gap in r²SCAN+rVV10 is typically 20 to 30% too narrow, by our tests."], "caution": "Some of these results are doubtful; see the notes after them.", "values": {"host_band_gap_eV": 1.79, "stable_charges": [2, 1, 0], "transition_levels": [{"charges": "+2/+1", "above_valence_band_eV": 0.14, "below_conduction_band_eV": 1.65}, {"charges": "+1/0", "above_valence_band_eV": 0.22, "below_conduction_band_eV": 1.57}], "formation_energy_with_fermi_level_at_valence_band_top_eV": {"+2": 0.45, "+1": 0.59, "0": 0.81, "-2": 4.73}, "formation_energy_with_fermi_level_in_mid_gap_eV": 0.81, "growth_for_these_energies": {"favours_the_defect": "most", "chemical_potentials_from_elements_at_0_K_eV": {"S": -0.05}, "in_equilibrium_with": ["the phases into which the crystal would decompose, in its place", "elemental Se", "solid As₂S₃ from the Materials Project", "solid As₂Se₂S from our own calculations"]}, "opposite_growth": {"chemical_potentials_from_elements_at_0_K_eV": {"S": -0.21}, "in_equilibrium_with": ["the phases into which the crystal would decompose, in its place", "solid As₂S₃ from the Materials Project", "solid As₄S₄ from the Materials Project"], "adds_to_formation_energy_eV": 0.16}, "unpaired_electrons": {"+2": 0, "+1": 1, "0": 0}, "capture_of_a_carrier": {"charge_before": 1, "captures": "electron", "zero_phonon_line_eV": 1.57, "relaxation_energy_eV": 0.25, "mean_phonon_energy_meV": 23, "huang_rhys_factor": 10.6, "classical_barrier_to_nonradiative_capture_eV": 1.77, "emission_peak_if_radiative_eV": 1.32, "emission_width_at_300_K_eV": 0.27}}, "structure": {"cell": {"a": 4.483, "b": 9.459, "c": 11.922, "beta": 107.48}, "sites": [["As", "4e", 0.053, 0.1288, 0.2786], ["As", "4e", 0.288, 0.673, 0.9832], ["Se", "4e", 0.1803, 0.0825, 0.6633], ["S", "4e", 0.0603, 0.7044, 0.5987], ["S", "4e", 0.3688, 0.6313, 0.3831]], "relaxed_in": "r²SCAN+rVV10", "starting_structure": "a calculated one from the Materials Project"}, "ground_state": {"method": "r²SCAN+rVV10", "program": "our DFT code", "energy_above_hull_meV_per_atom": 20, "magnetic_order": "none"}, "notes_on_the_results": {"notes": ["Aligned by the mean electrostatic potential, HSE06's valence-band top lies 0.31 eV below r²SCAN+rVV10's, and its conduction-band bottom 0.25 eV above r²SCAN+rVV10's, whose gap is 1.23 eV with the supercell's settings. Unless it is said below, a deep level stays put while those edges move, so its depth changes by that edge's shift.", "No negative state was found to be stable in the gap (though the crossing (0/−2) lies only 0.16 eV inside the conduction band).", "At a charge of 0, it has 1 S at 1.98 Å and 1 As at 2.29 Å, and one As atom has moved 0.7 Å away from it. At a charge of +1, with one unpaired electron and 48% of the atoms' spin on one S and one Se, it has 1 S at 1.99 Å and 1 As at 2.40 Å, and one As atom has moved 0.9 Å away from it. At a charge of +2, it has 1 S at 2.06 Å and 1 Se at 2.27 Å, and one As atom has moved 1.4 Å away from it.", "At a charge of −2 it or the atoms near it can rearrange, but the best such structure that was found misses being stable by 0.33 eV where it comes nearest: it has 1 As at 2.24 Å and 1 Se at 2.50 Å, and one S atom has moved 1.1 Å away from it.", "These energies put the crystal 12 meV per atom above its competing phases of other formulas, which is within the functional's error, so it is taken as level with them, which narrows the chemical potentials' range or fixes them. From its element at 0 K, whatever else that would form, it costs 0.05 eV less.", "At a charge of +1 the defect can capture an electron from the conduction-band bottom, which frees 1.57 eV. The atoms then move, by 4.7 amu^½ Å in mass-weighted distance, and give 0.25 eV to phonons, so the emission peaks at 1.32 eV. Of that relaxation, 0.05 eV is the correction for the cell's size, mostly for the ions' polarisation beyond it. The motion and its forces are only those within the cell. By the forces that set off that motion, the phonons' mean energy is 23 meV, and so the Huang–Rhys factor is 11. That makes the band 0.18 eV wide at half its height in the cold, and 0.27 eV at 300 K. The two states' parabolas cross 1.8 eV up, which is the classical barrier to capture without light. Any error in HSE06's gap passes into these energies. Stiff modes rule the phonons' mean energy, so the Huang–Rhys factor is a lower bound. In our tests in GaN, this method's emission peaks were 0.15 to 0.9 eV too low.", "At a charge of −2 at least one starting structure didn't settle, or rearranged the whole cell, and is left out. That near the valence-band top, and at so high a charge, (+2/+1) may not lie in the gap at all, given the error of the correction for the cell's size.", "The level (+2/+1) lies inside r²SCAN's own valence band, and would leave the gap if it moved with that edge to HSE06's. The level (+1/0) lies inside r²SCAN's own valence band, and would leave the gap if it moved with that edge to HSE06's. The charge +1 is stable by only 0.04 eV, which is within this method's error, so it may not be stable at all. Each charge's spin was chosen at a k-point that splits degenerate levels, and in PBEsol unless another came close there, so a higher one may be the true one. Only its likeliest places were calculated, so a lower one may have been missed. Only the nearest neighbours are listed, so longer bonds may be left out.", "The remaining notes are on the crystal's structure and ground state.", "The crystal's relaxation moved far from the starting structure.", "The crystal lies 20 meV per atom above another structure of this formula, one from our own calculations in space group P2_1/c too but with its atoms arranged differently."], "on_the_method": {"known_error": "This sort of defect wasn't checked systematically, but donors' levels deeper than 0.1 eV were 0.4 eV from measured ones on average, and anion vacancies' 0.6 eV; formation energies were 0.5 eV off for Schottky and Frenkel pairs, nearly all in halides, and a like calculation of neutral oxygen vacancies was 0.8 eV off."}}, "run_times": {"this_property": ["Our DFT code, r²SCAN single point (20 atoms, 20 k-points): 13 s on 4 vCPUs (AMD EPYC).", "Our DFT code, r²SCAN single point (20 atoms, 84 k-points): 14 s on 16 vCPUs (AMD EPYC).", "Our DFT code, r²SCAN single point with band energies, 2 runs (20 atoms, 20 k-points): 9 s (bands at 19 k-points) and 15 s (bands at 63 k-points) on 16 vCPUs (AMD EPYC).", "Our DFT code, HSE06 single point with band energies (20 atoms, 45 k-points, bands at 2 k-points): 3.9 min on 32 vCPUs (AMD EPYC).", "Our DFT code, r²SCAN single point with band energies (20 atoms, 48 k-points, bands at 4 k-points): 9 s on 16 vCPUs (AMD EPYC).", "Our DFT code, r²SCAN DFPT Γ-point phonons, permittivity and Born charges with their ground state (20 atoms, 48 k-points, further k-points of its own for the field's response): 2.5 min on 16 vCPUs (AMD EPYC).", "pydefect, finite-size charge corrections, 15 runs: 2 to 4 s each on 4 vCPUs (AMD EPYC), summing to 41 s.", "Its runs, timed or not, include those on the perfect crystal, and any on an element, but not those behind its hull of competing phases."]}}